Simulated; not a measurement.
{"material": "amorphous Zn₆₇Ga₃₃ oxide", "family": "amorphous oxide semiconductors", "design": {"base": "Zn", "second": "Ga", "second_percent": 33, "third": null, "third_percent": 0, "fourth": null, "fourth_percent": 0}, "nominal_atomic_percent": {"Ga": 15.24, "O": 53.81, "Zn": 30.95}, "method": "One cell of this glass, which learned potentials quenched from the melt and DFT then relaxed. One cell's values scatter about the glass's. Springs kept the hot anions from pairing. So fast a quench leaves more disorder than a real glass has, and the composition may really crystallise or unmix. VASP then calculated the cells in r²SCAN+rVV10 at one k-point, without spin. A cell counts as relaxed if no force is over 0.15 eV/Å. A learned potential proposes how the ions follow a strain or a field, and directions in which it slides are pinned. That can leave one cell's modulus a fifth too high. The moduli are Voigt's averages, an upper bound. Neighbours are counted within 1.32 times the cation's usual distance to its three nearest anions, and their means are over the cations. The mean bond length averages each kind of bond's median. The formation energy is from the elements' crystals and molecules, whose runs had their own cutoff and k-meshes, with no correction. The electrons' responses are plain r²SCAN's. ε∞ is from our DFT code, by perturbation theory on a 3×3×3 mesh, with the cells as VASP had relaxed them. The ions' part of κ is VASP's, with Born charges from a finite field at one k-point. The spectrum is VASP's, of independent electrons on a 3×3×3 mesh, with the empty bands raised by HSE06's shift. Tauc's line is fitted where α is 30,000 to 200,000 per cm, and no gap is given where it ends well below the cells' lowest transitions. The index is at 633 nm, from our DFT code's ε∞, with that spectrum's dispersion.", "check_against_measurements": {"summary": "Against measurements on dense films and bulk glasses of oxides and oxynitrides, this method's mean error, and its root-mean-square error in a change, were: density 1% low and 5% (45 cases); Young's modulus 18% low and 21% (29 cases); index 1% high and 3% (34 cases); dielectric constant κ 3% low and 37% (76 cases); Tauc gap 13% low and 23% (31 cases, and 1 with no value). Over amorphous materials of all sorts, they were 1% high and 2% for 50 bond lengths, and 1% high and 13% for 53 coordination numbers. No formation energy or thermal conductivity was compared. Those cases had ε∞ from VASP's finite field at one k-point, so the index and κ with our DFT code's ε∞ haven't been compared with measurements.", "properties": {"density": {"bar": "met", "least_change_taken_as_resolved": "12%"}, "Young's modulus": {"bar": "missed, with an error in a change of 21% (23% among films), against a bar of 11% and 64% for predicting no change", "least_change_taken_as_resolved": "26%"}, "refractive index": {"bar": "missed, with an error in a change of 4.1% among films, against a bar of 3.5% and 19% for predicting no change", "least_change_taken_as_resolved": "7%"}, "dielectric constant κ": {"bar": "missed, with an error in a change of 37% (45% among films), against a bar of 15% and 90% for predicting no change", "least_change_taken_as_resolved": "57%"}, "mean bond length": {"bar": "missed, with an error in a change of 2.7% among films, against a bar of 2% and 22% for predicting no change", "least_change_taken_as_resolved": "4%"}, "mean coordination number": {"bar": "missed, with an error in a change of 13% (15% among films), against a bar of 10% and 69% for predicting no change", "least_change_taken_as_resolved": "17%"}}}, "atoms_in_the_cell": {"Ga": 16, "O": 56, "Zn": 32}, "density_g_per_cm3": 5.283, "youngs_modulus_gpa": 88.799, "mean_coordination": 4.104, "mean_bond_length_angstrom": 1.929, "formation_energy_ev_per_atom": -1.696, "static_dielectric_constant": 11.92, "refractive_index": 2.024, "bulk_modulus_gpa": 86.293, "shear_modulus_gpa": 33.421, "electronic_dielectric_constant": 3.897, "hse06_gap_between_levels_at_gamma_ev": 2.527, "failures": [], "structure_from_the_learned_potential": {"cubic_cell_side_angstrom": 10.948, "positions_angstrom": {"Ga": [[3.252, 8.485, 4.336], [3.614, 1.098, 6.544], [9.207, 10.775, 3.969], [7.043, 1.322, 5.367], [0.689, 1.557, 6.077], [2.993, 9.059, 7.694], [9.13, 0.047, 7.507], [1.422, 6.578, 2.271], [4.889, 10.668, 10.707], [2.108, 9.27, 10.765], [10.855, 8.433, 8.592], [1.934, 1.323, 0.426], [8.45, 3.17, 7.701], [5.145, 0.421, 3.455], [7.649, 8.955, 9.368], [2.23, 1.411, 3.62]], "O": [[6.52, 3.042, 1.367], [6.016, 5.629, 6.857], [6.193, 7.51, 2.252], [3.045, 10.89, 10.704], [10.473, 6.656, 2.185], [9.398, 1.28, 2.91], [3.959, 1.803, 3.069], [2.34, 8.587, 5.963], [7.322, 10.41, 8.155], [5.35, 0.557, 5.554], [4.002, 10.592, 7.676], [10.708, 9.772, 4.058], [8.822, 4.271, 3.152], [6.706, 1.556, 3.556], [6.17, 8.431, 6.056], [2.427, 0.503, 5.228], [7.347, 2.883, 6.22], [8.322, 0.345, 0.331], [8.826, 1.582, 8.59], [4.303, 6.99, 4.519], [1.971, 8.196, 3.014], [10.597, 7.039, 9.796], [10.881, 7.84, 6.899], [2.908, 5.458, 6.233], [1.833, 6.005, 0.525], [7.826, 9.817, 3.219], [2.275, 5.112, 2.973], [10.385, 2.743, 6.948], [0.045, 5.612, 5.136], [0.132, 3.529, 1.427], [4.017, 7.633, 8.181], [0.403, 9.411, 0.593], [4.394, 9.677, 3.588], [7.732, 7.32, 8.483], [1.554, 0.606, 2.108], [5.866, 9.197, 10.115], [8.422, 0.15, 5.688], [3.03, 2.8, 0.462], [7.835, 6.784, 4.648], [10.88, 0.002, 6.8], [5.466, 4.482, 4.122], [8.419, 5.423, 0.145], [1.057, 4.443, 8.442], [2.029, 2.022, 7.34], [9.596, 9.734, 9.004], [3.536, 8.326, 0.439], [1.644, 9.023, 8.976], [0.859, 2.396, 4.407], [4.434, 2.823, 7.043], [5.54, 1.333, 10.084], [0.53, 1.311, 10.203], [5.765, 5.975, 10.449], [5.583, 10.687, 1.533], [8.255, 8.402, 0.193], [6.881, 3.63, 8.982], [8.993, 4.924, 7.735]], "Zn": [[5.3, 2.533, 8.675], [1.333, 6.657, 6.091], [10.087, 7.816, 0.651], [0.848, 9.772, 2.511], [9.014, 6.005, 9.295], [4.643, 7.528, 10.006], [1.947, 4.147, 1.311], [9.752, 4.867, 1.417], [6.922, 4.176, 10.855], [5.717, 3.955, 5.997], [7.419, 9.768, 1.346], [10.633, 4.653, 6.701], [10.419, 2.898, 3.143], [0.493, 2.496, 8.712], [4.734, 8.733, 1.892], [7.027, 8.63, 4.376], [0.428, 9.365, 5.775], [4.566, 6.868, 6.495], [9.482, 5.961, 4.043], [7.847, 1.531, 1.82], [4.682, 2.516, 1.348], [7.384, 0.948, 9.679], [10.141, 10.948, 10.626], [3.496, 5.145, 4.355], [1.094, 5.643, 9.846], [5.787, 10.024, 6.984], [7.525, 6.975, 6.558], [6.06, 6.319, 3.773], [6.342, 5.633, 8.68], [6.999, 3.656, 3.249], [2.605, 3.903, 7.265], [7.09, 6.842, 0.707]]}}, "structure_relaxed_by_dft": {"cubic_cell_side_angstrom": 10.886, "positions_angstrom": {"Ga": [[3.246, 8.454, 4.333], [3.58, 1.066, 6.516], [9.143, 10.709, 3.966], [6.99, 1.295, 5.355], [0.682, 1.539, 6.021], [2.966, 8.985, 7.687], [9.076, 0.064, 7.497], [1.424, 6.554, 2.26], [4.841, 10.602, 10.615], [2.065, 9.214, 10.728], [10.765, 8.365, 8.542], [1.91, 1.356, 0.396], [8.41, 3.179, 7.634], [5.138, 0.427, 3.404], [7.581, 8.92, 9.318], [2.245, 1.444, 3.589]], "O": [[6.536, 3.008, 1.358], [5.986, 5.589, 6.821], [6.174, 7.479, 2.245], [3.003, 10.828, 10.635], [10.41, 6.622, 2.177], [9.407, 1.283, 2.924], [3.965, 1.825, 3.02], [2.317, 8.526, 5.953], [7.252, 10.42, 8.148], [5.292, 0.552, 5.539], [3.97, 10.521, 7.685], [10.621, 9.67, 4.039], [8.805, 4.254, 3.119], [6.697, 1.547, 3.541], [6.105, 8.357, 6.077], [2.401, 0.466, 5.174], [7.305, 2.872, 6.167], [8.265, 0.33, 0.348], [8.822, 1.615, 8.581], [4.283, 6.938, 4.48], [1.971, 8.178, 3.004], [10.533, 6.986, 9.761], [10.776, 7.744, 6.852], [2.902, 5.405, 6.193], [1.853, 6.013, 0.501], [7.73, 9.789, 3.229], [2.266, 5.068, 2.938], [10.298, 2.739, 6.849], [0.09, 5.591, 5.034], [0.189, 3.493, 1.374], [3.931, 7.511, 8.168], [0.358, 9.367, 0.609], [4.461, 9.597, 3.616], [7.669, 7.275, 8.447], [1.551, 0.632, 2.087], [5.785, 9.116, 10.03], [8.369, 0.125, 5.688], [3.061, 2.802, 0.371], [7.801, 6.777, 4.611], [10.821, 10.875, 6.771], [5.435, 4.436, 4.077], [8.386, 5.387, 0.131], [1.02, 4.41, 8.375], [2.004, 1.987, 7.308], [9.511, 9.67, 8.958], [3.485, 8.261, 0.472], [1.6, 8.969, 8.939], [0.913, 2.461, 4.398], [4.395, 2.807, 6.995], [5.487, 1.369, 10.063], [0.496, 1.304, 10.129], [5.695, 5.882, 10.428], [5.531, 10.637, 1.51], [8.183, 8.356, 0.201], [6.854, 3.606, 8.911], [8.935, 4.95, 7.62]], "Zn": [[5.244, 2.54, 8.63], [1.351, 6.618, 6.041], [9.998, 7.769, 0.66], [0.843, 9.753, 2.513], [8.973, 5.962, 9.221], [4.565, 7.424, 9.99], [2.014, 4.147, 1.252], [9.732, 4.818, 1.374], [6.904, 4.129, 10.786], [5.674, 3.933, 5.952], [7.354, 9.699, 1.362], [10.59, 4.643, 6.601], [10.408, 2.923, 3.133], [0.429, 2.47, 8.643], [4.687, 8.666, 1.892], [6.88, 8.599, 4.363], [0.406, 9.28, 5.749], [4.558, 6.84, 6.459], [9.448, 5.997, 3.97], [7.86, 1.535, 1.825], [4.71, 2.438, 1.259], [7.348, 1.013, 9.661], [10.074, 10.875, 10.591], [3.481, 5.09, 4.323], [1.106, 5.62, 9.767], [5.747, 9.964, 6.981], [7.538, 6.885, 6.522], [6.04, 6.261, 3.747], [6.281, 5.619, 8.647], [6.996, 3.62, 3.248], [2.585, 3.864, 7.231], [7.05, 6.783, 0.707]]}}, "run_times": ["r²SCAN response to a field in our DFT code, 4 runs (95 to 104 atoms): 24 to 41 s each on one H100."]}